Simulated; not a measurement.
{"formula": "ZnAuF6", "space_group": "P2_1/c", "property": "lattice thermal conductivity", "of": {"temperature_K": 300}, "method": {"name": "the phonons' Boltzmann equation with three-phonon, four-phonon and isotope scattering but none by spins, and wave-like tunnelling between branches, on forces from r²SCAN", "program": "The DFT code, phono3py 4.13 and FourPhonon 1.3, with our own scripts for the force constants", "known_error": "In our test of r²SCAN near 300 K on 7 crystals with such strongly damped phonons, it was typically a factor of 1.4 from the measured value, and mostly too low. None of those was a metal or a magnet, or held hydrogen."}, "notes": ["The crystal is taken as perfectly ordered, and any mixing of its elements on one kind of site, as in a solid solution, would usually lower the conductivity, and greatly if their masses differ widely.", "The conductivity is a mean over directions, for the perfect lattice as it is at 0 K, whether or not that survives to this temperature.", "The force constants were fitted to the forces in 46 randomly displaced supercells, with Born charges found by perturbation theory with PBEsol+U, on the crystal as relaxed in that, with a U of 2.5 eV on Au.", "The strongest bonds set the cubic forces' share, which says little of a loosely held atom.", "The carriers' medians are weighted by the heat that each mode carries, and that of the free path needn't be the product of the other two. These medians follow whichever modes still carry the heat, so more scattering can raise them.", "Branches are counted from the lowest at each wavevector.", "The phonons' mesh has 495 wavevectors, and a listed mode's share of the heat is that of all its equivalent wavevectors together. The modes nearest Γ also stand for the longer waves that the mesh misses, so their shares, and those of the lowest frequencies, depend on the mesh.", "Tunnelling between branches is in the conductivity, and is left out of the shares of the heat and of the medians.", "An element's sites are numbered in the order in which the structure lists them.", "The heat capacity and the diffusivity too are the vibrations' alone.", "Wavevectors q are in the reciprocal axes of the conventional cell.", "The values leave out spin–orbit coupling.", "The remaining notes are on the crystal's structure and ground state.", "r²SCAN can choose the wrong magnetic order, or give one to a crystal that really has none."], "caution": "Some of these results are doubtful; see the notes after them.", "structure": {"cell": {"a": 5.245, "b": 5.422, "c": 9.04, "beta": 123.32}, "sites": [["Zn", "2a", 0, 0, 0], ["Au", "2d", 0.5, 0, 0.5], ["F", "4e", 0.0963, 0.2009, 0.4319], ["F", "4e", 0.2749, 0.6915, 0.4404], ["F", "4e", 0.3783, 0.0433, 0.2552]], "relaxed_in": "r²SCAN", "starting_structure": "a calculated one from the Alexandria database"}, "values": {"conductivity_W_per_m_K": 3.8, "conductivity_by_axis_W_per_m_K": {"a": 3.5, "b": 4.0, "c": 3.4}, "principal_conductivities_W_per_m_K": [3.3, 4.0, 4.1], "isotopically_pure_conductivity_W_per_m_K": 3.8, "conductivity_in_100_nm_grains_W_per_m_K": 3.1, "conductivity_by_axis_within_one_100_nm_grain_W_per_m_K": {"a": 2.8, "b": 3.2, "c": 2.8}, "frequency_below_which_heat_is_carried_in_100_nm_grains_cm-1": {"50%": 51, "90%": 120}, "percent_of_heat_by_the_lowest_three_branches_in_100_nm_grains": 68, "lattice_thermal_diffusivity_mm2_per_s": 1.4, "isochoric_heat_capacity_MJ_per_m3_K": 2.64, "heat_carriers": {"median_free_path_nm": 17, "median_speed_km_per_s": 2.3, "median_lifetime_ps": 7.0, "percent_of_heat_capacity_that_carries_half_the_heat": 1.8}, "frequency_below_which_heat_is_carried_cm-1": {"50%": 43, "90%": 90}, "percent_of_heat_by_frequency_cm-1": {"0 to 20": 10, "20 to 40": 35, "40 to 60": 26, "60 to 80": 15, "80 to 100": 4, "100 to 120": 1, "120 to 140": 2, "140 to 160": 1, "over 160": 5}, "percent_of_heat_by_branch": {"1": 30, "2": 28, "3": 16, "4": 7, "5": 6, "6": 3, "7 to 48": 10}, "modes_that_carry_the_most_heat": [{"branch": 2, "at": "q = (1/11, 1/9, 0)", "equivalent_wavevectors": 4, "frequency_cm-1": 21, "speed_km_per_s": 3.5, "lifetime_ps": 21, "percent_of_heat": 1.9}, {"branch": 2, "at": "q = (1/11, 1/9, −1/5)", "equivalent_wavevectors": 4, "frequency_cm-1": 24, "speed_km_per_s": 3.7, "lifetime_ps": 18, "percent_of_heat": 1.7}, {"branch": 3, "at": "q = (1/11, 0, −1/5)", "equivalent_wavevectors": 2, "frequency_cm-1": 22, "speed_km_per_s": 3.9, "lifetime_ps": 23, "percent_of_heat": 1.6}, {"branch": 2, "at": "q = (0, 1/9, 1/5)", "equivalent_wavevectors": 4, "frequency_cm-1": 24, "speed_km_per_s": 3.4, "lifetime_ps": 18, "percent_of_heat": 1.5}, {"branch": 3, "at": "q = (1/11, 0, 0)", "equivalent_wavevectors": 2, "frequency_cm-1": 20, "speed_km_per_s": 3.2, "lifetime_ps": 35, "percent_of_heat": 1.4}, {"branch": 1, "at": "q = (1/11, 1/9, −1/5)", "equivalent_wavevectors": 4, "frequency_cm-1": 14, "speed_km_per_s": 1.8, "lifetime_ps": 59, "percent_of_heat": 1.4}, {"branch": 1, "at": "q = (1/11, 1/9, 0)", "equivalent_wavevectors": 4, "frequency_cm-1": 13, "speed_km_per_s": 1.8, "lifetime_ps": 60, "percent_of_heat": 1.4}, {"branch": 1, "at": "q = (0, 1/9, 1/5)", "equivalent_wavevectors": 4, "frequency_cm-1": 24, "speed_km_per_s": 3.4, "lifetime_ps": 16, "percent_of_heat": 1.3}], "heat_capacity_weighted_anharmonic_linewidth_percent_of_frequency": 4.4, "cubic_forces_at_classical_thermal_displacements_percent_of_harmonic": 20, "four_phonon_percent_of_heat_carrying_phonons_scattering": 10, "tunnelling_percent_of_conductivity": 11}, "ground_state": {"method": "r²SCAN", "program": "dft", "energy_above_hull_meV_per_atom": 55, "magnetic_order": "antiferromagnetic"}, "notes_on_the_results": {"notes": ["Those differ slightly, which adds to the error of any difference between the runs, and can by itself fail a check.", "The direction of the lowest principal value lies 26° from c.", "The forces are those of the antiferromagnetic state that was calculated, at 0 K. Its spins then have less symmetry than the crystal, so the fit averages the force constants over their domains, and misses the harmonic forces by 1.3%. Heat that the spins carry is left out, and so is their scattering of phonons. That scattering would lower the lattice's part, above all where the spins are disordered. In our test at 300 K, MnF₂, MnO and MnTe, and NiO and Fe₂O₃ with a U, came out at 0.7 to 1.4 times their measured conductivities, but Cr₂O₃ at 3.4 times.", "The conductivity would be 10% higher without four-phonon scattering, and 1% lower in the relaxation-time approximation.", "Our own correction for the longest sound waves, which phono3py's mesh samples poorly, gives 9% of the conductivity.", "The grains' walls are taken to scatter every phonon. The conductivity in grains includes 0.42 W/(m K) of tunnelling, which was calculated again with the walls' scattering added to the modes' widths. The values by axis within one grain include tunnelling.", "Tunnelling isn't calculated again for the mean values without four-phonon scattering and with one isotope of each element, but is held at 0.42 W/(m K).", "By the fitted force constants, the lowest optical mode at Γ is 48 cm⁻¹, moving the atoms mostly along a, with 54% of its kinetic energy on Au, 31% on F (15% on F1 and 10% on F2) and 16% on Zn; and the lowest mode of the waves that double the cell, at q = (0, 0, 1/2), is 28 cm⁻¹, moving the atoms mostly along b, with 53% of its kinetic energy on Au, 30% on F (11% on F2 and 10% on F1) and 17% on Zn. Under 40 cm⁻¹ the fit can be off by tens of cm⁻¹, and can hide a weak instability. A mode can be low because its atoms are heavy, so these shares needn't show which atom is held most loosely.", "At 300 K its phonons are strongly damped. Heat then also shifts their frequencies, which is left out, and can change the value by a third or more.", "A separate calculation of its harmonic spectrum, by frozen waves, found no imaginary mode at its own wavevectors.", "The remaining notes are on the crystal's structure and ground state.", "Without a U, the gap in r²SCAN of a compound with moments on an open d shell can be several times too narrow."]}, "run_times": {"this_property": ["Drawing of randomly displaced supercells: 2 s on 4 vCPUs (AMD EPYC).", "r²SCAN single point, 44 runs (spin-polarised): from 31 s (96 atoms, 6 k-points) to 3.8 min (160 atoms, 12 k-points) on 16 vCPUs (AMD EPYC), summing to 54 min.", "r²SCAN single point, 6 runs (spin-polarised): from 3.1 min (96 atoms, 2×2×2 k-mesh) to 68 min (160 atoms, 12 k-points) on 16 vCPUs (AMD EPYC), summing to 1.7 h.", "PBEsol+U single point, 4 runs (32 atoms, spin-polarised): from 10 s (24 k-points) to 62 s (128 k-points) on 16 vCPUs (AMD EPYC), summing to 2.1 min.", "PBEsol+U search for the lowest filling of the orbitals (32 atoms, 8 k-points, spin-polarised, light settings): 12 s on 4 vCPUs (AMD EPYC).", "PBEsol+U relaxation (32 atoms, 45 k-points, spin-polarised, 8 steps): 40 s on 16 vCPUs (AMD EPYC).", "PBEsol+U single point with band energies, 2 runs (32 atoms, 96 k-points, spin-polarised): 41 s (bands at 36 k-points) and 85 s (bands at 174 k-points) on 16 vCPUs (AMD EPYC).", "PBEsol+U DFPT permittivity and Born charges with their ground state (32 atoms, 96 k-points, further k-points of its own for the field's response, spin-polarised): 3.1 min on 16 vCPUs (AMD EPYC).", "phono3py and FourPhonon, phonon Boltzmann transport with three-phonon scattering and randomly sampled four-phonon processes, after a fit of force constants to given forces (16 atoms, 495 three-phonon q-points): 6.8 min on 16 vCPUs (AMD EPYC).", "Together these used 46 vCPU-hours."]}}